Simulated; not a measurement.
{"formula": "Cr3Ga", "space_group": "Pm-3n", "property": "Bader charges", "method": {"name": "r²SCAN, with Bader's analysis of the density", "program": "our DFT code", "known_error": "In our tests on over 100 crystals, our DFT code's and VASP's mean charges of an element differed by 0.01 e in the median, and by about 0.3 e at most, in perchlorates, where our DFT code's match a calculation with all the electrons."}, "notes": ["A Bader charge is not an oxidation state: in a salt it's usually smaller, and in an alloy it also counts how the atoms share the space.", "Our own script averages the atoms' charges, and gives any maximum of the density on a bond between two like atoms of a non-metal or metalloid to those atoms.", "Electrons between the atoms, as in an electride, count as an atom's unless the density has a maximum there.", "The remaining notes are on the crystal's structure and ground state.", "r²SCAN puts the magnetic metals Cr, Fe and Co too low in energy beside many of their compounds, so one that has been made can seem unstable, most of all where that element is among its competing phases.", "r²SCAN can give a metal moments that are too large, or that the real one lacks, and can choose the wrong order.", "r²SCAN's large moments on Cr made several metals' volumes over 5% too large in our tests."], "caution": "The crystal's structure or ground state is in some doubt; see the notes after the results.", "values": {"mean_charges_e": {"Cr": 0.27, "Ga": -0.8}, "mean_basin_volumes_Å3": {"Cr": 13.3, "Ga": 17.4}}, "structure": {"cell": {"a": 4.859}, "sites": [["Cr", "6c", 0.25, 0, 0.5], ["Ga", "2a", 0, 0, 0]], "relaxed_in": "r²SCAN", "starting_structure": "a measured one from the Crystallography Open Database"}, "ground_state": {"method": "r²SCAN", "program": "our DFT code", "energy_above_hull_meV_per_atom": 66, "magnetic_order": "antiferromagnetic"}, "notes_on_the_results": {"notes": ["The remaining notes are on the crystal's structure and ground state.", "Its volume ends 14% larger than in the measured structure from which it began, which is beyond the usual error.", "In its magnetic order, a distortion strains the crystal by up to 0.2% and shifts atoms by up to 0.09 Å, which is averaged out in the structure that is given."]}, "run_times": {"this_property": ["Our DFT code, r²SCAN single point with Bader charges (8 atoms, 686 k-points, spin-polarised): 97 s on 4 vCPUs (AMD EPYC)."]}}